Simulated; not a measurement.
{"formula": "SrYAuSe3", "space_group": "Cmcm", "property": "Mössbauer parameters", "of": {"nucleus": "197Au"}, "method": {"name": "r²SCAN+rVV10", "program": "dft", "known_error": "Those of linear gold(I) were 11 to 38% too small, and those of square-planar gold(III) up to 1.9 mm/s off, most of all where the measured one is near zero."}, "notes": ["Spin–orbit coupling is left out, which can move the gradients at and beside Au. In our tests it moved some heavy elements' by next to nothing, and Bi's in Bi₂Se₃ by over half.", "Where the asymmetry is near 1, the signs and Vzz's axis say little.", "The remaining notes are on the crystal's structure and ground state.", "The gap in r²SCAN+rVV10 is typically 20 to 30% too narrow, by our tests."], "structure": {"cell": {"a": 4.124, "b": 13.713, "c": 10.616}, "sites": [["Sr", "4c", 0, 0.2426, 0.25], ["Y", "4a", 0, 0, 0], ["Au", "4c", 0, 0.5334, 0.25], ["Se", "4c", 0, 0.9109, 0.25], ["Se", "8f", 0, 0.3566, 0.5533]], "relaxed_in": "r²SCAN+rVV10", "starting_structure": "a calculated one from the Alexandria database"}, "values": {"sites": {"Au": {"isomer_shift_mm_per_s": null, "quadrupole_splitting_mm_per_s": 1.18, "Vzz_1e21_V_per_m2": 10.1, "asymmetry": 0.81, "Vzz_axis": "along a"}}}, "ground_state": {"method": "r²SCAN+rVV10", "program": "dft", "energy_above_hull_meV_per_atom": 50, "magnetic_order": "none"}, "notes_on_the_results": {"notes": ["The parameters are for atoms at rest. Velocities are for the γ ray of 77.3 keV. The splitting has the sign of eQVzz, for the ground level's tabulated quadrupole moment Q of +547 mb (Stone, IAEA, INDC(NDS)-0833, 2021).", "At Au the isomer shift comes out as −0.87 mm/s.", "By Löwdin's projections in the DFT code, Au's d orbitals hold 9.72 electrons, and dxy + dx²−y² − (dxz + dyz)/2 − dz² is −0.01, with z along the axis of Vzz. These counts move charge from anions to cations, so they compare only between sites with like neighbours, and to about 0.03 electron. A positive imbalance makes Vzz more positive, but uneven p orbitals, which aren't counted, often outweigh it.", "The isomer shift is against a source in Pt, from the density at the nucleus by a straight line that is fitted to the measured shifts of 12 sites. It misses those by nearly a fifth of their range, so the shift isn't given as a value."]}, "run_times": {"this_property": ["r²SCAN+rVV10 single point with electric field gradients (12 atoms, 144 k-points): 28 s on 4 vCPUs (Intel Xeon).", "r²SCAN+rVV10 single point (12 atoms, 144 k-points): 34 s on 4 vCPUs (AMD EPYC).", "Together these used 4.1 vCPU-minutes."]}}